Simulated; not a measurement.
{"formula": "Rb3NpF7", "space_group": "Cm", "property": "band gap", "method": {"name": "HSE06, without phonons or spin–orbit coupling", "program": "dft", "known_error": "We have no test on such magnets, and in our tests on four magnetic dioxides of actinides HSE06 missed the measured gap by 0.3 eV on average."}, "notes": ["Whether the gap is direct is judged in the zone of the magnetic cell, which is twice as large as the crystal's primitive cell and folds its bands.", "Spin–orbit coupling, which is left out, splits a partly filled f shell, and may change this gap markedly.", "The remaining notes are on the crystal's structure and ground state.", "A partly filled 5f shell has several states in r²SCAN, and a calculation can end in one that is up to 0.1 eV per atom above the lowest, with another gap and another ranking of the magnetic orders.", "The ground state's moments on neptunium are the spins alone, without the orbital moments that spin–orbit coupling brings. The real moments on neptunium, and their order, may be quite different, or they may vanish.", "r²SCAN puts the filled 5f levels of neptunium too high and the empty ones too low, so the real gap may be much wider than r²SCAN's, as it was by 1.5 to 2 eV in our tests of three dioxides.", "r²SCAN can choose the wrong magnetic order, or give one to a crystal that really has none."], "caution": "The crystal's structure or ground state is in some doubt; see the notes after the results.", "values": {"band_gap_eV": 4.26, "gap_type": "direct", "least_direct_gap_eV": 4.26, "band_gap_with_spin_orbit_eV": null}, "structure": {"cell": {"a": 9.061, "b": 8.584, "c": 7.347, "beta": 124.54}, "sites": [["Rb", "2a", 0, 0, 0], ["Rb", "4b", 0.0026, 0.2639, 0.5179], ["Np", "2a", 0.459, 0, 0.9854], ["F", "2a", 0.1505, 0, 0.7643], ["F", "2a", 0.3637, 0, 0.2075], ["F", "2a", 0.6374, 0, 0.8686], ["F", "4b", 0.1318, 0.3196, 0.2297], ["F", "4b", 0.3687, 0.2138, 0.7758]], "relaxed_in": "r²SCAN", "starting_structure": "a calculated one from the Alexandria database"}, "ground_state": {"method": "r²SCAN", "program": "dft", "energy_above_hull_meV_per_atom": 0, "band_gap_eV": 1.95, "band_gap_with_spin_orbit_eV": 1.82, "magnetic_order": "antiferromagnetic", "kind_of_order_is_decided_in_this_method": false}, "notes_on_the_results": {"notes": ["HSE06 with spin–orbit coupling isn't set up here for magnets. The change that the coupling makes in r²SCAN would leave a gap of 4.13 eV, but what it does to this partly filled shell there needn't hold in HSE06.", "The remaining notes are on the crystal's structure and ground state.", "The magnetic order is undecided, since the orders that were compared may have ended in different structures or states.", "Against the structure on which the magnetic orders were first compared, the lowest one's relaxation strains the crystal by up to 1.4% and shifts atoms by up to 0.12 Å."]}, "run_times": {"this_property": ["HSE06 single point with band energies, 2 runs (22 atoms, 18 k-points, bands at 6 k-points, spin-polarised): 12 to 14 min each on 16 vCPUs (AMD EPYC).", "PBEsol+U single point, 2 runs (22 atoms, 8 k-points, spin-polarised): 18 s to 1.9 min each on 4 vCPUs (AMD EPYC).", "PBEsol+U search for the lowest filling of the orbitals (22 atoms, 8 k-points, spin-polarised, light settings): 6.4 min on 4 vCPUs (AMD EPYC).", "Together these used 7.7 vCPU-hours."]}}